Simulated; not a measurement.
{"subject": "A step of wet etching: the Si–O bond of Si(OSiH₃)(OH)₂–OSiH₃, attacked in water by water, helped by H₃PO₄, with 3 further water molecules", "context": "The cluster is a free molecule that stands for one site of SiO₂, with no lattice to hold it. The etchant is met in hot phosphoric acid. Clusters and etchants are crossed systematically, so this needn't be a workable etch, and one step's rate isn't a film's etch rate.", "cluster_smiles": "O[Si:1](O)(O[SiH3])[O:2][SiH3]", "etchant_smiles": "[OH2:3].OP(O)(O)=O", "numbered_atoms": "1 is the centre, 2 leaves it, and 3 or an atom like it attacks. Protons on N, O, S and halogens are free to move, so the names are of the starting forms.", "total_charge": 0, "method": {"search": "A learned potential (OrbMol-v2), with a correction for the solvent that we fitted to DFT, searched at random for the complexes, intermediates and saddles, with protons passing directly or by way of the other molecules. It kept only paths on which the named etchant breaks the named bond, though a water may bind the centre too, and which leave the cluster's other bonds whole. So an attack by another of the molecules, on another bond or on a capping group may be faster. Most of that search ran on a quicker network that we taught to copy the potential, which then refined the lowest. All structures are closed shells, so no path by way of radicals, or of the solid's own electrons and holes, was searched.", "structures_and_vibrations": "B3LYP-D4 in PySCF, in a C-PCM continuum of water with SMD's radii (but at least 2 Å for metals), then converged the lowest candidates, followed each saddle downhill to both its ends by relaxations in short steps, and gave the vibrations, by differences of its forces. Its basis is def2-SVP on H to F, and def2-TZVP on heavier atoms without the main groups' f functions, with diffuse functions on N, chalcogens and halogens. Every structure, vibration and energy here is from DFT or beyond. ", "energies": "Final energies are single points by PySCF, in the def2-TZVPD basis with density fitting, in SMD's continuum of water at 25 °C, with SMD18's radii for Br and I and at least 2 Å for each metal. Elements past Kr have def2's scalar-relativistic core potentials, and there is no other relativity, no spin–orbit coupling and no counterpoise correction. The second continuum is C-PCM, with 1.2 times the van der Waals radii (1.32 Å for H, and at least 2.4 Å for metals) and no surface tensions. The values in a vacuum are on the same structures. There most ions with two or more negative charges don't bind their last electrons, which only the basis holds in. CCSD(T) is a composite estimate of its basis limit in a vacuum, with ωB97M-V's solvation energy added: Hartree–Fock in quadruple zeta, MP2's correlation extrapolated from triple and quadruple zeta (both by PySCF), and Psi4's DLPNO-CCSD(T) less its local MP2 in triple zeta, with its normal cut-offs, but for a tight one on pairs and looser ones on triples. The bases are jun-cc-pV(n+d)Z for H, B to F and Al to Cl, cc-pwCVnZ for the d block, and aug-cc-pwCVnZ less its highest diffuse shell for the heavier p block, with core potentials from Cu on. The d block's outer cores and the heavier p block's d shells are correlated, and other cores are frozen. On 14 small reactions of ours, the local approximation was 0.014 eV (0.6% of their mean size) from canonical CCSD(T) on average, and at most 0.04 eV (3%), and bound every complex a little too weakly.", "charges_and_bond_orders": "Charges, Wiberg's bond orders (both in intrinsic atomic orbitals) and frontier levels are ωB97M-V's in SMD. Atoms are numbered by their lines in that point's own structure, and angles are in degrees.", "free_energies": "A free energy adds to each method's energy the zero-point and thermal terms of a rigid rotor and harmonic oscillator, with Grimme's free-rotor entropy for soft modes, at 1 mol/L. Each state is the lowest arrangement that was found for it, with no symmetry number or entropy of conformers, so values are for one bond. Changes of conformer and of hydrogen bonds, the moves of protons away from an intermediate's centre or within the reactants' and products' complexes, and a metal's uptake of water are all taken to be fast.", "barriers_and_rates": "The barrier is the largest rise in free energy along the path, from the separate reactants, their complex, or any intermediate that is reached before that rise's top. B3LYP-D4, with estimated thermal terms, judges which minima off the path are so reached. But where such a minimum seemed deep enough to raise the barrier, and its way in lay within about 30 kJ/mol of that top, ωB97M-V at 25 °C settles it for all methods. Every method's barrier is along the path that is lowest by ωB97M-V, which needn't be its own lowest. Rates are Eyring's, with no tunnelling or recrossing. The continuum is that of pure water at 25 °C at every temperature, which is a rough stand-in for a hot or concentrated bath, and its own entropy is counted in the energy. Bringing molecules together costs a gas's entropy here, so a barrier from the separate reactants probably grows too fast with temperature, by roughly 15 kJ/mol in 100 K, and these rates give no reliable activation energy."}, "known_errors": "These calculations missed their check against measurements, in every method. On 31 measured rates of molecules in water, ωB97M-V's barriers are 13 kJ/mol (17%) off on average, which is over a hundredfold in rate. It orders 49 of 53 clearly different pairs of molecules' rates rightly, but its differences are about as far off as the measured ones are large. Against 19 etch rates of Si, Ge and their compounds, each taken as one site's barrier, it's 27 kJ/mol (30%) off, and orders only 16 of 21 clear pairs rightly, so it doesn't predict selectivities. Its 22 activation energies are 30 kJ/mol (51%) too low on average. No molecule tested an oxidation, fluoride's attack on Si, or any bond of Si or Ge but Si–O, and nothing tested HfO₂, ZrO₂, a low-k film or any III–V compound but AlN. For Si–O bonds, ωB97M-V's barriers are 13 kJ/mol (19%) too high on average for four methylsiloxanes with H₃O⁺ and OH⁻, but 30 (30%) too low against six etch rates of silica. Water's own path also runs in such a bath, so a barrier above water's doesn't mean that this etchant slows the step. In our own tests, three new searches in place of the one, with an earlier and less thorough way of following them up, moved 102 barriers by 4 kJ/mol (6%) on average, 13 of them by over 10, and by at most 26. Converging and vibrating the structures again in a triple-zeta basis on every atom moved 21 smaller cases' barriers by 1.2 kJ/mol (1.4%) on average, and by at most 4. The forces leave out the grid's response. Adding it, on a finer grid, moved 34 structures' free energies by 0.3 kJ/mol on average (0.4% of a typical barrier), and by at most 3.", "separate_reactants": {"about": "The zero of every level is the cluster alone at 1 mol/L, and the etchant together with its waters at 1 mol/L, each in the continuum.", "cluster": {"centre": "Si2", "centre's_charge": 1.96, "centre's_neighbours": [{"atoms": "Si2–O6", "group": "O(Si), which leaves", "length_ang": 1.619, "bond_order": 0.73, "charge": -1.02, "hydrogen_bonds_accepted": 0}, {"atoms": "Si2–O1", "group": "OH", "length_ang": 1.633, "bond_order": 0.76, "charge": -0.91, "hydrogen_bonds_accepted": 0, "angle_from_the_leaving_atom": 105}, {"atoms": "Si2–O3", "group": "OH", "length_ang": 1.636, "bond_order": 0.75, "charge": -0.91, "hydrogen_bonds_accepted": 0, "angle_from_the_leaving_atom": 112}, {"atoms": "Si2–O4", "group": "O(Si)", "length_ang": 1.619, "bond_order": 0.72, "charge": -1.02, "hydrogen_bonds_accepted": 0, "angle_from_the_leaving_atom": 111}], "highest_filled_eV": -11.099, "lowest_empty_eV": 0.637, "imaginary_modes_counted_as_real_per_cm": ["16i"]}, "etchant_with_its_waters": {"molecules": "H₃PO₄ + 4 H₂O", "highest_filled_eV": -11.133}}, "mechanism": "associative: the centre takes a new group, and the bond breaks afterwards", "lowest_path_found": [{"point": "the reactants' complex", "molecules": "Si₃H₈O₄ + H₃PO₄ + 4 H₂O", "free_energy_at_25_C_kJ_per_mol": {"PBE0-D3(BJ)": 14.4, "r²SCAN-D4": 15.5, "LC-ωPBE-D3(BJ)": 21.7}, "centre": "Si2", "centre's_charge": 1.94, "centre's_neighbours": [{"atoms": "Si2–O6", "group": "O(Si), which leaves", "length_ang": 1.614, "bond_order": 0.75, "charge": -1.01, "hydrogen_bonds_accepted": 0}, {"atoms": "Si2–O1", "group": "OH", "length_ang": 1.642, "bond_order": 0.72, "charge": -0.89, "hydrogen_bonds_accepted": 1, "angle_from_the_leaving_atom": 107}, {"atoms": "Si2–O3", "group": "OH", "length_ang": 1.641, "bond_order": 0.73, "charge": -0.9, "hydrogen_bonds_accepted": 1, "angle_from_the_leaving_atom": 111}, {"atoms": "Si2–O4", "group": "O(Si)", "length_ang": 1.614, "bond_order": 0.75, "charge": -1.01, "hydrogen_bonds_accepted": 0, "angle_from_the_leaving_atom": 111}], "imaginary_modes_counted_as_real_per_cm": ["18i"]}, {"point": "saddle 1", "what": "Between the two ends of its descents, Si2–O8 forms and H30 moves from O12 to O14.", "unstable_mode_per_cm": "494i", "that_mode_mostly_changes": ["O12–H30", "O14–H30"], "free_energy_at_25_C_kJ_per_mol": {"PBE0-D3(BJ)": 66.2, "r²SCAN-D4": 59.5, "LC-ωPBE-D3(BJ)": 65.5}, "centre": "Si2", "centre's_charge": 1.88, "centre's_neighbours": [{"atoms": "Si2–O6", "group": "O(Si), which leaves", "length_ang": 1.723, "bond_order": 0.57, "charge": -1.0, "hydrogen_bonds_accepted": 1}, {"atoms": "Si2–O1", "group": "OH", "length_ang": 1.666, "bond_order": 0.69, "charge": -0.87, "hydrogen_bonds_accepted": 1, "angle_from_the_leaving_atom": 96}, {"atoms": "Si2–O3", "group": "OH", "length_ang": 1.653, "bond_order": 0.74, "charge": -0.89, "hydrogen_bonds_accepted": 0, "angle_from_the_leaving_atom": 94}, {"atoms": "Si2–O4", "group": "O(Si)", "length_ang": 1.644, "bond_order": 0.69, "charge": -1.02, "hydrogen_bonds_accepted": 0, "angle_from_the_leaving_atom": 97}, {"atoms": "Si2–O8", "group": "OH₂", "length_ang": 2.038, "bond_order": 0.32, "charge": -0.71, "hydrogen_bonds_accepted": 0, "angle_from_the_leaving_atom": 180}], "other_changing_bonds": [{"atoms": "O12–H30", "length_ang": 1.218, "bond_order": 0.41}, {"atoms": "O14–H30", "length_ang": 1.19, "bond_order": 0.43}]}, {"point": "intermediate 1", "what": "an adduct", "molecules": "Si₃H₁₀O₅ + H₃PO₄ + 3 H₂O", "free_energy_at_25_C_kJ_per_mol": {"PBE0-D3(BJ)": 57.2, "r²SCAN-D4": 52.5, "LC-ωPBE-D3(BJ)": 55.9}, "centre": "Si2", "centre's_charge": 1.87, "centre's_neighbours": [{"atoms": "Si2–O6", "group": "O(Si), which leaves", "length_ang": 1.701, "bond_order": 0.6, "charge": -1.02, "hydrogen_bonds_accepted": 0}, {"atoms": "Si2–O1", "group": "OH", "length_ang": 1.65, "bond_order": 0.73, "charge": -0.89, "hydrogen_bonds_accepted": 1, "angle_from_the_leaving_atom": 96}, {"atoms": "Si2–O3", "group": "OH₂", "length_ang": 2.034, "bond_order": 0.32, "charge": -0.7, "hydrogen_bonds_accepted": 0, "angle_from_the_leaving_atom": 177}, {"atoms": "Si2–O4", "group": "O(Si)", "length_ang": 1.683, "bond_order": 0.64, "charge": -0.99, "hydrogen_bonds_accepted": 1, "angle_from_the_leaving_atom": 95}, {"atoms": "Si2–O14", "group": "OH", "length_ang": 1.659, "bond_order": 0.74, "charge": -0.91, "hydrogen_bonds_accepted": 0, "angle_from_the_leaving_atom": 97}], "imaginary_modes_counted_as_real_per_cm": ["68i"]}, {"point": "saddle 2", "what": "Between the two ends of its descents, H26 moves from O8 to O16 and H34 moves from O16 to O13.", "unstable_mode_per_cm": "610i", "that_mode_mostly_changes": ["O16–H34", "O13–H34"], "free_energy_at_25_C_kJ_per_mol": {"PBE0-D3(BJ)": 74.9, "r²SCAN-D4": 66.8, "LC-ωPBE-D3(BJ)": 75.2}, "note": "By ωB97M-V, with the thermal terms, it lies under a neighbouring minimum, and so is no barrier from that side.", "centre": "Si2", "centre's_charge": 1.86, "centre's_neighbours": [{"atoms": "Si2–O6", "group": "O(Si), which leaves", "length_ang": 1.811, "bond_order": 0.49, "charge": -0.98, "hydrogen_bonds_accepted": 1}, {"atoms": "Si2–O1", "group": "OH", "length_ang": 1.705, "bond_order": 0.64, "charge": -0.85, "hydrogen_bonds_accepted": 1, "angle_from_the_leaving_atom": 89}, {"atoms": "Si2–O3", "group": "OH", "length_ang": 1.674, "bond_order": 0.71, "charge": -0.9, "hydrogen_bonds_accepted": 0, "angle_from_the_leaving_atom": 88}, {"atoms": "Si2–O4", "group": "O(Si)", "length_ang": 1.663, "bond_order": 0.67, "charge": -1.02, "hydrogen_bonds_accepted": 0, "angle_from_the_leaving_atom": 91}, {"atoms": "Si2–O8", "group": "OH", "length_ang": 1.772, "bond_order": 0.55, "charge": -0.87, "hydrogen_bonds_accepted": 1, "angle_from_the_leaving_atom": 177}], "other_changing_bonds": [{"atoms": "O8–H26", "length_ang": 1.516, "bond_order": 0.19}, {"atoms": "O13–H34", "length_ang": 1.193, "bond_order": 0.43}, {"atoms": "O16–H26", "length_ang": 1.033, "bond_order": 0.64}, {"atoms": "O16–H34", "length_ang": 1.216, "bond_order": 0.41}]}, {"point": "intermediate 2", "what": "an adduct", "molecules": "Si₃H₉O₅⁻ + H₃PO₄ + H₃O⁺ + 2 H₂O", "free_energy_at_25_C_kJ_per_mol": {"PBE0-D3(BJ)": 80.5, "r²SCAN-D4": 72.4, "LC-ωPBE-D3(BJ)": 83.3}, "centre": "Si2", "centre's_charge": 1.86, "centre's_neighbours": [{"atoms": "Si2–O6", "group": "O(Si), which leaves", "length_ang": 1.794, "bond_order": 0.5, "charge": -0.99, "hydrogen_bonds_accepted": 1}, {"atoms": "Si2–O1", "group": "OH", "length_ang": 1.707, "bond_order": 0.64, "charge": -0.85, "hydrogen_bonds_accepted": 1, "angle_from_the_leaving_atom": 88}, {"atoms": "Si2–O3", "group": "OH", "length_ang": 1.688, "bond_order": 0.67, "charge": -0.86, "hydrogen_bonds_accepted": 1, "angle_from_the_leaving_atom": 88}, {"atoms": "Si2–O4", "group": "O(Si)", "length_ang": 1.668, "bond_order": 0.66, "charge": -1.01, "hydrogen_bonds_accepted": 0, "angle_from_the_leaving_atom": 90}, {"atoms": "Si2–O8", "group": "OH", "length_ang": 1.763, "bond_order": 0.56, "charge": -0.88, "hydrogen_bonds_accepted": 1, "angle_from_the_leaving_atom": 174}]}, {"point": "saddle 3", "what": "Between the two ends of its descents, Si2–O6 breaks and H31 moves from O14 to O6.", "unstable_mode_per_cm": "585i", "that_mode_mostly_changes": ["O6–H31", "O14–H31"], "free_energy_at_25_C_kJ_per_mol": {"PBE0-D3(BJ)": 80.7, "r²SCAN-D4": 72.6, "LC-ωPBE-D3(BJ)": 80.1}, "note": "By ωB97M-V, with the thermal terms, it lies under a neighbouring minimum, and so is no barrier from that side.", "centre": "Si2", "centre's_charge": 1.87, "centre's_neighbours": [{"atoms": "Si2–O6", "group": "O(Si), which leaves", "length_ang": 1.909, "bond_order": 0.4, "charge": -0.91, "hydrogen_bonds_accepted": 1}, {"atoms": "Si2–O1", "group": "OH", "length_ang": 1.685, "bond_order": 0.66, "charge": -0.86, "hydrogen_bonds_accepted": 1, "angle_from_the_leaving_atom": 88}, {"atoms": "Si2–O3", "group": "OH", "length_ang": 1.668, "bond_order": 0.71, "charge": -0.89, "hydrogen_bonds_accepted": 0, "angle_from_the_leaving_atom": 85}, {"atoms": "Si2–O4", "group": "O(Si)", "length_ang": 1.654, "bond_order": 0.68, "charge": -1.02, "hydrogen_bonds_accepted": 0, "angle_from_the_leaving_atom": 89}, {"atoms": "Si2–O8", "group": "OH", "length_ang": 1.742, "bond_order": 0.58, "charge": -0.89, "hydrogen_bonds_accepted": 1, "angle_from_the_leaving_atom": 179}], "other_changing_bonds": [{"atoms": "O6–H31", "length_ang": 1.215, "bond_order": 0.41}, {"atoms": "O14–H31", "length_ang": 1.203, "bond_order": 0.42}]}, {"point": "the products' complex", "molecules": "Si₂H₆O₄ + H₃PO₄ + SiH₄O + 3 H₂O", "free_energy_at_25_C_kJ_per_mol": {"PBE0-D3(BJ)": 27.1, "r²SCAN-D4": 27.7, "LC-ωPBE-D3(BJ)": 32.0}, "centre": "Si2", "centre's_charge": 1.96, "centre's_neighbours": [{"atoms": "Si2–O6", "group": "OH(Si), which leaves", "length_ang": 3.66, "bond_order": 0, "charge": -0.9, "hydrogen_bonds_accepted": 1}, {"atoms": "Si2–O1", "group": "OH", "length_ang": 1.631, "bond_order": 0.73, "charge": -0.89, "hydrogen_bonds_accepted": 1}, {"atoms": "Si2–O3", "group": "OH", "length_ang": 1.631, "bond_order": 0.77, "charge": -0.91, "hydrogen_bonds_accepted": 0}, {"atoms": "Si2–O4", "group": "O(Si)", "length_ang": 1.612, "bond_order": 0.74, "charge": -1.01, "hydrogen_bonds_accepted": 0}, {"atoms": "Si2–O8", "group": "OH", "length_ang": 1.642, "bond_order": 0.72, "charge": -0.88, "hydrogen_bonds_accepted": 1}]}], "barrier": {"at_25_C_kJ_per_mol": {"ωB97M-V": 87.7, "PBE0-D3(BJ)": 80.7, "r²SCAN-D4": 72.6, "LC-ωPBE-D3(BJ)": 83.3, "ωB97M-V in C-PCM": 90.9}, "range_over_the_methods_kJ_per_mol": 18.3, "that_range_as_percent_of_ωB97M-V's_barrier": 21, "by_ωB97M-V_it_runs": "from the separate reactants to intermediate 2", "its_parts_by_ωB97M-V_kJ_per_mol": {"energy_in_a_vacuum": -55.7, "the_continuum": 62.2, "zero_point_energy": 14.5, "thermal_enthalpy": -7.1, "minus_T_times_entropy": 73.7}, "the_same_rise_by_the_structures'_B3LYP-D4_kJ_per_mol": 86.6}, "rates": [{"celsius": 25, "barrier_by_ωB97M-V_kJ_per_mol": 87.7, "log10_of_the_rate_per_second_with_1_mol_per_L_of_etchant": {"ωB97M-V": -2.6, "PBE0-D3(BJ)": -1.3, "r²SCAN-D4": 0.1, "LC-ωPBE-D3(BJ)": -1.8, "ωB97M-V in C-PCM": -3.1}, "log10_of_the_dilute_rate_constant_from_the_separate_reactants_by_ωB97M-V_L_per_mol_s": -2.6}, {"celsius": 80, "barrier_by_ωB97M-V_kJ_per_mol": 101.1, "log10_of_the_rate_per_second_with_1_mol_per_L_of_etchant": {"ωB97M-V": -2.1, "PBE0-D3(BJ)": -1.0, "r²SCAN-D4": 0.2, "LC-ωPBE-D3(BJ)": -1.4, "ωB97M-V in C-PCM": -2.5}}, {"celsius": 160, "barrier_by_ωB97M-V_kJ_per_mol": 120.6, "log10_of_the_rate_per_second_with_1_mol_per_L_of_etchant": {"ωB97M-V": -1.6, "PBE0-D3(BJ)": -0.7, "r²SCAN-D4": 0.2, "LC-ωPBE-D3(BJ)": -1.1, "ωB97M-V in C-PCM": -1.9}}], "another_path": {"mechanism": "associative: the centre takes a new group, and the bond breaks afterwards", "points": ["the reactants' complex", "saddle 1", "intermediate 1", {"point": "saddle 4", "what": "Between the two ends of its descents, Si2–O6 breaks, H26 moves from O8 to O16, H31 moves from O14 to O6 and H35 moves from O16 to O13.", "unstable_mode_per_cm": "468i", "that_mode_mostly_changes": ["O14–H31", "O6–H31"], "free_energy_at_25_C_kJ_per_mol": {"ωB97M-V": 91.7, "PBE0-D3(BJ)": 84.1, "r²SCAN-D4": 75.0, "LC-ωPBE-D3(BJ)": 84.0}, "centre": "Si2", "centre's_charge": 1.87, "centre's_neighbours": [{"atoms": "Si2–O6", "group": "OH(Si), which leaves", "length_ang": 1.905, "bond_order": 0.4, "charge": -0.89, "hydrogen_bonds_accepted": 0}, {"atoms": "Si2–O1", "group": "OH", "length_ang": 1.673, "bond_order": 0.69, "charge": -0.87, "hydrogen_bonds_accepted": 1, "angle_from_the_leaving_atom": 89}, {"atoms": "Si2–O3", "group": "OH", "length_ang": 1.663, "bond_order": 0.72, "charge": -0.89, "hydrogen_bonds_accepted": 0, "angle_from_the_leaving_atom": 85}, {"atoms": "Si2–O4", "group": "O(Si)", "length_ang": 1.65, "bond_order": 0.68, "charge": -1.02, "hydrogen_bonds_accepted": 0, "angle_from_the_leaving_atom": 89}, {"atoms": "Si2–O8", "group": "OH", "length_ang": 1.765, "bond_order": 0.55, "charge": -0.84, "hydrogen_bonds_accepted": 1, "angle_from_the_leaving_atom": 179}], "other_changing_bonds": [{"atoms": "O6–H31", "length_ang": 1.165, "bond_order": 0.46}, {"atoms": "O8–H26", "length_ang": 1.41, "bond_order": 0.25}, {"atoms": "O13–H35", "length_ang": 1.391, "bond_order": 0.27}, {"atoms": "O14–H31", "length_ang": 1.258, "bond_order": 0.37}, {"atoms": "O16–H26", "length_ang": 1.071, "bond_order": 0.58}, {"atoms": "O16–H35", "length_ang": 1.075, "bond_order": 0.56}]}, "the products' complex"], "barrier_at_25_C_kJ_per_mol": {"ωB97M-V": 91.7, "PBE0-D3(BJ)": 84.1, "r²SCAN-D4": 75.0, "LC-ωPBE-D3(BJ)": 84.0, "ωB97M-V in C-PCM": 98.5}}, "net_reaction": {"about": "That bond's reaction with the neutral reagent, between separate molecules in the continuum with no explicit water, each at 1 mol/L but for water, which is pure. Against eight measured equilibria, ωB97M-V's net reactions are 28 kJ/mol (109%) too favourable for the four in which HF replaces a borate's OH, and 6 (47%) off on average for the rest.", "smiles": "O + O[Si](O)(O[SiH3])O[SiH3] >> O[SiH3] + O[Si](O)(O)O[SiH3]", "free_energy_at_25_C_kJ_per_mol": {"ωB97M-V": 6.2, "PBE0-D3(BJ)": 7.0, "r²SCAN-D4": 5.2, "LC-ωPBE-D3(BJ)": 8.9, "CCSD(T)": 8.4}}, "other_saddles_or_held_points": {"about": "These are the structures' own B3LYP-D4 energies, with no thermal terms, above the reactants' complex. None is on the paths above.", "list": [{"between": ["the reactants' complex", "an adduct"], "is_a_saddle": true, "energy_kJ_per_mol": 75.6, "changing_bonds_ang": ["Si–O 1.89", "O–H 1.15", "O–H 1.51", "O–H 1.03", "O–H 1.28"]}, {"between": ["the products' complex", "an adduct"], "is_a_saddle": true, "energy_kJ_per_mol": 76.3, "changing_bonds_ang": ["Si–O 1.95", "O–H 1.20", "O–H 1.52", "O–H 1.22", "O–H 1.03"]}]}, "starts_in_the_search": 8756, "series": ["Si–OSiH₃, with OH or OSiH₃ on the centre, in which what changes is the number of OSiH₃ groups on the centre", "Si(OSiH₃)–OSiH₃, with OH or F on the centre, in which what changes is the number of F groups on the centre", "Si(OSiH₃)(OH)₂–OSiH₃ with each etchant"], "structures_ang": {"the separate cluster": ["O -2.441 0.734 0.450", "Si -0.810 0.674 0.385", "O -0.113 2.071 0.872", "O -0.294 0.429 -1.129", "Si 0.935 0.482 -2.228", "O -0.396 -0.566 1.340", "Si 0.429 -1.984 1.510", "H -2.897 1.464 0.005", "H -0.295 2.407 1.763", "H 0.892 1.777 -2.947", "H 2.237 0.339 -1.533", "H 0.745 -0.633 -3.183", "H 1.373 -1.848 2.644", "H 1.174 -2.278 0.263", "H -0.540 -3.069 1.789"], "the reactants' complex": ["O 0.857 0.578 1.297", "Si 0.362 -0.987 1.356", "O 0.368 -1.653 -0.144", "O 1.362 -1.876 2.258", "Si 2.778 -2.705 2.432", "O -1.129 -0.986 1.973", "Si -2.359 -0.198 2.739", "O -3.839 2.451 -2.577", "O -1.106 2.486 -2.823", "P -0.344 1.562 -1.949", "O 1.091 1.303 -2.518", "O -0.225 2.186 -0.505", "O -0.972 0.125 -1.783", "O 3.395 0.869 0.636", "O -3.470 0.075 -1.351", "O 2.569 -0.619 -1.549", "H 1.836 0.733 1.124", "H -0.173 -1.176 -0.813", "H 2.690 -3.494 3.680", "H 2.975 -3.604 1.270", "H 3.903 -1.743 2.515", "H -3.465 0.005 1.774", "H -1.885 1.113 3.241", "H -2.825 -1.039 3.864", "H -4.242 2.385 -3.457", "H -1.988 0.094 -1.562", "H 1.930 -1.231 -1.121", "H 1.653 0.551 -2.135", "H 0.178 1.598 0.203", "H 4.000 0.393 1.227", "H 3.335 0.316 -0.175", "H -3.701 0.154 -0.412", "H -3.746 0.935 -1.771", "H 3.056 -1.142 -2.204", "H -2.868 2.539 -2.741"], "saddle 1": ["O -0.456 0.038 1.443", "Si 1.105 -0.307 0.973", "O 2.185 -0.922 2.062", "O 1.629 0.426 -0.401", "Si 2.133 -0.030 -1.900", "O 0.759 -1.840 0.266", "Si 1.317 -3.366 0.550", "O 1.522 1.509 1.799", "O -1.987 1.693 0.098", "P -1.733 1.863 -1.456", "O -3.078 2.574 -1.947", "O -1.762 0.503 -2.145", "O -0.538 2.715 -1.743", "O -1.511 -1.679 -1.163", "O -2.550 -1.774 1.309", "O 1.150 3.511 0.172", "H -1.099 -0.708 1.440", "H 2.658 -0.287 2.618", "H 2.595 1.190 -2.600", "H 1.038 -0.658 -2.673", "H 3.259 -0.991 -1.791", "H 0.620 -4.257 -0.409", "H 1.008 -3.808 1.932", "H 2.780 -3.458 0.322", "H 1.028 1.703 2.612", "H 1.362 2.295 1.178", "H -1.340 1.113 0.602", "H -3.100 3.533 -1.786", "H -2.092 -1.753 -0.361", "H -1.632 -0.584 -1.611", "H -0.597 -1.761 -0.772", "H -3.388 -1.361 1.570", "H -2.542 -2.644 1.738", "H 0.502 3.240 -0.533", "H 0.754 4.281 0.607"], "intermediate 1": ["O 0.811 -1.620 -0.824", "Si 1.658 -0.812 0.340", "O 1.600 0.786 -0.917", "O 0.731 0.121 1.389", "Si 0.382 -0.264 2.979", "O 1.787 -2.132 1.405", "Si 1.440 -3.730 1.429", "O -1.864 -1.880 -0.200", "O -0.792 1.514 -1.783", "P -1.860 1.631 -0.738", "O -1.214 1.824 0.690", "O -2.826 2.837 -0.919", "O -2.846 0.425 -0.693", "O 3.281 -0.482 0.250", "O -1.778 5.139 -1.406", "O -0.100 -0.735 -3.192", "H 0.614 -1.244 -1.722", "H 2.085 1.561 -0.591", "H -0.478 -1.466 3.071", "H -0.370 0.903 3.495", "H 1.617 -0.440 3.772", "H 2.171 -4.457 0.359", "H 1.861 -4.267 2.746", "H -0.015 -3.977 1.259", "H -0.894 -1.866 -0.387", "H -1.939 -2.097 0.743", "H 0.715 1.115 -1.246", "H -0.432 1.232 0.885", "H -2.390 3.741 -1.107", "H 3.810 -1.075 0.805", "H -2.436 -0.500 -0.486", "H -1.085 5.073 -2.084", "H -1.328 5.502 -0.625", "H 0.542 -0.469 -3.867", "H -0.457 0.108 -2.831"], "saddle 2": ["O -0.099 0.398 2.008", "Si 1.263 -0.170 1.154", "O 2.405 -1.126 1.921", "O 1.421 0.202 -0.459", "Si 1.316 -0.516 -1.926", "O 0.340 -1.678 0.760", "Si 0.722 -3.259 1.024", "O 2.097 1.346 1.535", "O -1.307 2.507 1.125", "P -1.605 2.479 -0.423", "O -2.612 3.697 -0.630", "O -2.226 1.189 -0.864", "O -0.358 2.898 -1.200", "O -2.018 -1.217 -0.121", "O -2.397 -2.650 -2.243", "O 1.754 3.268 -0.103", "H -0.788 -0.268 2.148", "H 3.170 -0.637 2.257", "H 1.952 0.391 -2.912", "H -0.091 -0.743 -2.332", "H 2.032 -1.817 -1.943", "H 0.786 -3.591 2.469", "H 1.998 -3.649 0.377", "H -0.373 -4.057 0.412", "H 2.016 1.630 2.456", "H 1.901 2.510 0.583", "H -0.830 1.689 1.494", "H -3.518 3.530 -0.316", "H -2.069 -0.222 -0.398", "H -2.171 -1.785 -0.952", "H -1.066 -1.413 0.217", "H -2.413 -3.600 -2.046", "H -1.633 -2.529 -2.831", "H 0.676 3.096 -0.639", "H 1.727 4.100 0.398"], "intermediate 2": ["O -0.872 0.348 1.411", "Si 0.550 -0.420 0.862", "O 1.154 -0.338 -0.712", "O 1.338 -1.405 1.954", "Si 2.741 -1.372 2.806", "O -0.470 -1.801 0.339", "Si -0.252 -3.392 0.709", "O 1.463 1.033 1.261", "O -1.838 2.521 0.479", "P -2.117 2.352 -1.052", "O -2.919 3.656 -1.457", "O -2.955 1.175 -1.419", "O -0.748 2.348 -1.794", "O -2.040 -1.217 -1.590", "O 0.029 -0.999 -3.061", "O 1.262 3.072 -0.442", "H -1.642 -0.242 1.404", "H 1.784 0.383 -0.856", "H 2.712 -0.322 3.854", "H 3.903 -1.133 1.914", "H 2.893 -2.696 3.456", "H -1.242 -4.145 -0.104", "H -0.513 -3.685 2.140", "H 1.105 -3.875 0.351", "H 1.277 1.393 2.140", "H 1.387 2.337 0.228", "H -1.409 1.695 0.909", "H -2.451 4.499 -1.316", "H -2.413 -0.270 -1.486", "H -1.311 -1.164 -2.314", "H -1.491 -1.452 -0.749", "H 0.550 -0.802 -2.237", "H 0.370 -1.843 -3.395", "H 2.077 3.091 -0.968", "H 0.088 2.668 -1.262"], "saddle 3": ["O -0.495 0.075 1.439", "Si 1.119 -0.096 0.988", "O 2.165 -0.990 1.932", "O 1.566 0.432 -0.514", "Si 2.002 -0.136 -1.988", "O 0.665 -1.781 0.215", "Si 1.337 -3.267 0.553", "O 1.535 1.453 1.670", "O -1.872 1.874 0.238", "P -1.770 1.918 -1.325", "O -2.999 2.817 -1.775", "O -1.898 0.602 -2.004", "O -0.475 2.689 -1.713", "O -1.388 -1.783 -1.058", "O -2.510 -1.873 1.385", "O 1.095 3.512 0.068", "H -1.089 -0.706 1.439", "H 2.733 -0.464 2.514", "H 2.536 1.008 -2.765", "H 0.852 -0.716 -2.719", "H 3.060 -1.170 -1.863", "H 0.653 -4.220 -0.358", "H 1.083 -3.687 1.949", "H 2.787 -3.288 0.263", "H 1.199 1.604 2.565", "H 1.264 2.757 0.708", "H -1.309 1.172 0.726", "H -2.957 3.749 -1.497", "H -2.021 -1.892 -0.304", "H -1.566 -0.864 -1.429", "H -0.336 -1.773 -0.474", "H -3.372 -1.503 1.631", "H -2.447 -2.717 1.859", "H 0.152 3.040 -0.951", "H 0.703 4.224 0.596"], "the products' complex": ["O -0.022 -0.279 1.596", "Si 1.598 -0.363 1.422", "O 2.151 -1.277 2.655", "O 2.036 -0.963 -0.009", "Si 1.736 -1.642 -1.480", "O -1.404 -2.443 1.172", "Si -0.775 -3.943 0.855", "O 2.199 1.165 1.450", "O -1.403 1.654 0.511", "P -1.611 1.543 -1.047", "O -1.933 3.011 -1.488", "O -2.686 0.615 -1.476", "O -0.236 1.098 -1.667", "O -3.497 -1.561 -0.103", "O 0.003 4.644 -0.961", "O 1.797 2.551 -0.882", "H -0.562 -1.120 1.480", "H 3.085 -1.535 2.682", "H 2.571 -2.861 -1.597", "H 2.106 -0.683 -2.543", "H 0.306 -2.010 -1.587", "H 0.701 -3.814 0.891", "H -1.214 -4.415 -0.481", "H -1.204 -4.919 1.887", "H 2.138 1.686 2.266", "H 2.051 2.143 -0.020", "H -0.889 0.900 0.940", "H -1.209 3.698 -1.268", "H -4.204 -1.276 0.496", "H -3.218 -0.743 -0.591", "H -2.237 -2.127 0.694", "H -0.087 5.075 -0.097", "H 0.745 4.002 -0.860", "H 2.593 2.541 -1.435", "H 0.571 1.648 -1.407"], "saddle 4": ["O -0.328 0.156 1.507", "Si 1.169 -0.162 0.831", "O 2.272 -1.101 1.648", "O 1.450 0.303 -0.726", "Si 1.741 -0.328 -2.213", "O 0.484 -1.816 0.180", "Si 1.012 -3.364 0.527", "O 1.803 1.384 1.401", "O -1.752 2.097 0.463", "P -1.686 2.204 -1.122", "O -2.881 3.226 -1.438", "O -1.942 0.875 -1.771", "O -0.433 2.937 -1.547", "O -1.677 -1.560 -0.881", "O -2.468 -1.601 1.728", "O 1.432 3.397 0.000", "H -0.992 -0.564 1.593", "H 2.953 -0.613 2.134", "H 2.222 0.775 -3.077", "H 0.517 -0.911 -2.810", "H 2.785 -1.380 -2.136", "H 0.105 -4.260 -0.231", "H 0.893 -3.664 1.971", "H 2.401 -3.565 0.063", "H 1.599 1.597 2.323", "H 1.606 2.528 0.601", "H -1.195 1.365 0.871", "H -3.768 2.846 -1.322", "H -2.235 -1.611 -0.070", "H -1.772 -0.613 -1.218", "H -0.532 -1.701 -0.379", "H -2.391 -2.457 2.180", "H -3.241 -1.170 2.125", "H 2.230 3.557 -0.532", "H 0.620 3.195 -0.675"]}, "run_times": ["search by a learned potential (OrbMol-v2) plus a model of solvation (35 atoms): 1,081 s on 32 vCPUs (AMD EPYC).", "convergence of saddles, with the descents to their ends, by B3LYP-D4 in C-PCM water, in PySCF, 6 runs (35 atoms): 1,252 to 1,557 s each on 16 vCPUs (AMD EPYC).", "relaxation of the lowest candidates by B3LYP-D4 in C-PCM water, in PySCF, 4 runs (35 atoms): 716 to 1,983 s each on 16 vCPUs (AMD EPYC).", "vibrations by B3LYP-D4 in C-PCM water, in PySCF, 8 runs (35 atoms): 1,372 to 2,112 s each on 32 vCPUs (AMD EPYC, Intel Xeon).", "search by a learned potential (OrbMol-v2) plus a model of solvation, 3 runs (12 to 20 atoms): 74 to 636 s each on 16 vCPUs (AMD EPYC, Intel Xeon).", "relaxation of the lowest candidates by B3LYP-D4 in C-PCM water, in PySCF, 4 runs (3 to 15 atoms): 17 to 315 s each on 4 vCPUs (AMD EPYC, Intel Xeon).", "vibrations by B3LYP-D4 in C-PCM water, in PySCF, 2 runs (15 to 20 atoms): 145 to 343 s each on 16 vCPUs (AMD EPYC).", "relaxation of the lowest candidates by B3LYP-D4 in C-PCM water, in PySCF (20 atoms): 182 s on 8 vCPUs (AMD EPYC).", "search by a learned potential (OrbMol-v2) plus a model of solvation, 2 runs (3 to 6 atoms): 10 to 18 s each on 4 vCPUs (AMD EPYC).", "vibrations by B3LYP-D4 in C-PCM water, in PySCF, 3 runs (3 to 12 atoms): 7 to 177 s each on 4 vCPUs (AMD EPYC).", "def2-TZVPD single points in PySCF, in four functionals in SMD water, and in ωB97M-V also in C-PCM and a vacuum, 8 runs (35 atoms): 1,046 to 2,157 s each on 8 vCPUs (AMD EPYC, Intel Xeon).", "def2-TZVPD single points in PySCF, in four functionals in SMD water, and in ωB97M-V also in C-PCM and a vacuum, 5 runs (3 to 20 atoms): 18 to 464 s each on 4 vCPUs (AMD EPYC, Intel Xeon)."]}